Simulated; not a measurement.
{"formula": "ZnSe", "space_group": "P6_3mc", "property": "band gap", "method": {"name": "HSE06, without phonons or spin–orbit coupling, but for the values that name the coupling", "program": "dft", "known_error": "In our tests on 150 semiconductors to which it gave 1 to 4 eV, HSE06 missed the measured gap by 0.3 eV on average, and was up to about 1 eV too narrow in ionic ones."}, "notes": ["The change that spin–orbit coupling makes to the gap is from HSE06 made self-consistent with it.", "In our tests on 16 gaps under 4 eV, HSE06 with the coupling was 0.2 eV narrower than measured on average, and it can be 1 eV narrower in an ionic crystal.", "The remaining notes are on the crystal's structure and ground state.", "A crystal with this formula and space group has been made, but this one began from another, predicted structure, and needn't have the same arrangement of atoms."], "values": {"band_gap_eV": 2.43, "gap_type": "direct", "valence_top_at": "Γ", "conduction_bottom_at": "Γ", "least_direct_gap_eV": 2.43, "band_gap_with_spin_orbit_eV": 2.29, "least_direct_gap_with_spin_orbit_eV": 2.29}, "measured": ["Measured on ZnSe (phase not stated): band gap 2.7 eV (300 K, direct; zincblende and wurtzite not distinguished).", "Measured on ZnSe (cubic, F-43m): band gap 2.6 eV.", "Measured on ZnSe (F-43m): band gap 2.7 eV (p-type).", "Measured on ZnSe (zincblende, F-43m): band gap 2.7 eV (298 K).", "Measured on ZnSe (cubic, F-43m): band gap 2.67 eV (300 K).", "Measured on ZnSe (F-43m): band gap 2.8 eV (bulk)."], "structure": {"cell": {"a": 4.005, "c": 19.65}, "sites": [["Zn", "2a", 0, 0, 0], ["Zn", "2b", "1/3", "2/3", 0.1669], ["Zn", "2b", "1/3", "2/3", 0.8333], ["Se", "2a", 0, 0, 0.1251], ["Se", "2b", "1/3", "2/3", 0.2917], ["Se", "2b", "1/3", "2/3", 0.9581]], "relaxed_in": "r²SCAN", "starting_structure": "a calculated one from the Alexandria database"}, "ground_state": {"method": "r²SCAN", "program": "dft", "energy_above_hull_meV_per_atom": 0, "band_gap_eV": 1.88, "magnetic_order": "none"}, "run_times": {"this_property": ["HSE06 single point, 2 runs (12 atoms): 25 s (50 k-points) and 30 s (72 k-points) on 16 vCPUs (AMD EPYC).", "r²SCAN+SOC single point with band energies (12 atoms, 25 k-points, with a search for the band edges over many further k-points): 13 s on 16 vCPUs (AMD EPYC).", "HSE06+SOC single point (12 atoms, 50 k-points): 2.7 min on 16 vCPUs (AMD EPYC).", "Together these used 61 vCPU-minutes."]}}